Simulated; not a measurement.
{"formula": "Tb4Mg3Co2", "space_group": "P2/m", "property": "altermagnetism and spin splitting", "method": {"name": "r²SCAN", "program": "our DFT code", "known_error": "Its classing of a given order agreed with a second analysis for all 137 antiferromagnets in our tests, so it is as sure as the calculated order and structure."}, "notes": ["The class leaves out the moments of the 4f electrons that are held in the core, and so holds only while those have no order of their own.", "The remaining notes are on the crystal's structure and ground state.", "Tb is calculated as trivalent, with its 4f electrons held in the core, so their moment and levels are left out. Its PAW file is pslibrary's, regenerated with an added f projector that was set by agreement with VASP.", "r²SCAN puts the magnetic metals Cr, Fe and Co too low in energy beside many of their compounds, so one that has been made can seem unstable, most of all where that element is among its competing phases.", "r²SCAN can give a metal moments that are too large, or that the real one lacks, and can choose the wrong order."], "values": {"is_altermagnet_without_4f_moments": false, "largest_spin_moment_within_a_sphere_without_4f_moments_μB": 1.23}, "structure": {"cell": {"a": 7.619, "b": 3.606, "c": 8.374, "beta": 109.37}, "sites": [["Tb", "2m", 0.0943, 0, 0.7225], ["Tb", "2m", 0.3944, 0, 0.1784], ["Mg", "1b", 0, 0.5, 0], ["Mg", "2n", 0.2945, 0.5, 0.4998], ["Co", "2n", 0.3533, 0.5, 0.898]], "relaxed_in": "r²SCAN", "starting_structure": "a calculated one from the Materials Project"}, "ground_state": {"method": "r²SCAN", "program": "our DFT code", "energy_above_hull_meV_per_atom": 3, "magnetic_order_without_4f_moments": "antiferromagnetic"}, "notes_on_the_results": {"notes": ["In the calculated order, spins are parallel out to 6.16 Å, and opposed in all of the Co–Co pairs at 7.04 Å and in none at 7.14 Å. The real crystal's pattern can be another.", "It isn't an altermagnet, since a translation takes one spin's atoms to the other's, which makes the two spins' bands the same at every k-point. None of the orders that were searched is one."]}}